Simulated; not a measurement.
{"formula": "Ra2CdB6O12", "space_group": "R-3", "property": "refractive index and optical absorption", "method": {"name": "r²SCAN by independent particles, moved to HSE06's gap, without excitons, local fields, phonons or spin–orbit coupling", "program": "dft", "known_error": "In our tests on 54 crystals with direct gaps over 1.2 eV, it missed the refractive index measured below the gap by 3% on average, while Abbe numbers were about a quarter too high, and absorption near the edge was often only half the measured."}, "notes": ["The onsets share the error of HSE06's gap. In our tests on 19 crystals other than halides to which it gave over 6 eV, HSE06 missed the measured gap, mostly an edge of absorption, by 0.65 eV on average, and was usually too narrow.", "The remaining notes are on the crystal's structure and ground state.", "Nearly all the compounds of Ra from which the hull is built are copies of like elements' compounds, so a missing competing phase is likelier than usual.", "The gap in r²SCAN is typically 20 to 30% too narrow, by our tests."], "caution": "Some of these results are doubtful; see the notes after them.", "values": {"refractive_index_at_long_wavelengths": 1.68, "electronic_permittivity": 2.84, "refractive_index_at_589_nm": 1.7, "refractive_index_at_589_nm_by_polarisation": {"across c": 1.73, "along c": 1.64}, "birefringence_at_long_wavelengths": 0.078, "birefringence_at_589_nm": 0.082, "abbe_number": 67, "onset_of_direct_absorption_at_1_per_μm_eV": 6.81, "onset_above_band_gap_eV": 0.77, "onset_of_direct_absorption_at_10_per_μm_eV": 7.85, "direct_absorption_at_589_nm_per_μm": 0, "efficiency_of_an_ideal_solar_cell_0.5_μm_thick_by_direct_absorption_percent": 0.0}, "structure": {"cell": {"a": 7.268, "c": 17.393}, "sites": [["Ra", "6c", 0, 0, 0.2121], ["Cd", "3a", 0, 0, 0], ["B", "18f", 0.0511, 0.2172, 0.5868], ["O", "18f", 0.009, 0.7578, 0.0845], ["O", "18f", 0.0484, 0.2089, 0.4113]], "relaxed_in": "r²SCAN", "starting_structure": "a guess, made by putting other elements into another crystal's structure, with its cell estimated from like compounds, by learned potentials and a fit to DFT's volumes"}, "ground_state": {"method": "r²SCAN", "program": "dft", "energy_above_hull_meV_per_atom": 0, "magnetic_order": "none"}, "notes_on_the_results": {"notes": ["Every transition is moved up by 1.12 eV, which makes the least direct gap 6.45 eV, as in HSE06. The band gap in HSE06 is 6.04 eV, and without phonons nothing is absorbed between the two.", "The transition across r²SCAN's least direct gap, at Γ, is forbidden or nearly so: its Kane energy 2|p|²/m is under 0.01 eV. The first transition at that point whose mean Kane energy is 1 eV or more lies 0.37 eV higher.", "Direct absorption that is under 1 per μm, but can still matter in a thick piece, begins at the least direct gap of 6.45 eV.", "Some polarisation reaches 1 per μm at 6.79 eV, and at 7.08 eV all of them do, a spread of 0.29 eV. By axis, it is first reached at 6.79 eV across c and 7.08 eV along c.", "Up to 13 eV, the mean ε₂, smoothed by 0.1 eV, has peaks of 3.1 at 9.8 eV and 3.1 at 11.7 eV.", "Spin–orbit coupling, which is left out, narrows the least direct gap by 0.06 eV, and may move the onsets by as much."]}, "run_times": {"this_property": ["HSE06 single point with band energies (21 atoms, 3×3×3 k-mesh, bands at 4 k-points): 20 s on 16 vCPUs (AMD EPYC).", "r²SCAN single point with independent-particle optics, 2 runs (21 atoms, 4×4×4 k-mesh): 43 s (1 k-point for the optics, 49 empty bands) and 17 min (70 empty bands, k·p interpolation between the k-points) on 4 vCPUs (Intel Xeon).", "Together these used 76 vCPU-minutes."]}}